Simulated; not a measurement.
{"formula": "SrZnAl", "space_group": "C2/m", "property": "relaxed structure and formation energy", "method": {"name": "r²SCAN", "program": "dft", "known_error": "On alloys and other crystals with few anions or none in our tests, it missed measured formation enthalpies by 0.05 eV per atom and volumes by 1.5% on average. Its competing phases and elements may have used one too. Put on one zero, their energies agreed within 0.13 meV per atom in nine of ten, but about one magnetic run in fifty ended in another state."}, "notes": ["A learned potential took the relaxation's first steps, and DFT finished it. No distortion of lower symmetry was looked for, except any that an order of spins or orbitals brings, so the crystal may be unstable against one.", "The hull is built from a list of measured and predicted phases of these elements, in the same method. Most of those were relaxed by a learned potential and then loosely by DFT, which in a few left the potential's cell as it was.", "The states at the Fermi level are averaged over about 0.1 eV.", "The formation energy is relative to fcc Sr (ferromagnetic in r²SCAN, unlike the real metal; the moments lower it by about 8 meV per atom), hcp Zn and fcc Al.", "Our list of phases has no other structure of this formula, so none was compared."], "values": {"formation_energy_eV_per_atom": -0.273, "energy_above_hull_meV_per_atom": 15, "cohesive_energy_eV_per_atom": 2.56, "band_gap_eV": 0.0, "states_at_fermi_level_per_eV_per_atom": 0.54, "unenhanced_sommerfeld_coefficient_mJ_per_K2_per_mol_of_atoms": 1.27, "density_g_per_cm3": 4.08, "volume_Å3_per_atom": 24.41, "magnetic_order": "none", "dimensions_of_bonding": 3, "is_polar": false, "nearest_neighbours_Å": {"Zn–Al": 2.68, "Sr–Zn": 3.21}, "neighbours": {"Sr": "6 Zn at 3.21 to 3.52 Å, 6 Al at 3.29 to 3.52 Å and 3 Sr (1 at 3.81 and 2 at 3.97 Å)", "Zn": "3 Al (2 at 2.68 and 1 at 2.85 Å), 1 Zn at 3.04 Å and 6 Sr at 3.21 to 3.52 Å", "Al": "3 Zn (2 at 2.68 and 1 at 2.85 Å), 1 Al at 2.76 Å and 6 Sr at 3.29 to 3.52 Å"}, "lowest_mixture_of_other_formulas": [{"formula": "Sr2Zn2Al", "space_group": "Immm", "share_of_atoms": 0.463, "formation_energy_eV_per_atom": -0.257, "structure_is_from": "Alexandria"}, {"formula": "SrZn2Al2", "space_group": "I4/mmm", "share_of_atoms": 0.37, "formation_energy_eV_per_atom": -0.329, "structure_is_by_analogy": true}, {"formula": "Sr4Al5", "space_group": "P6_3/mmc", "share_of_atoms": 0.167, "formation_energy_eV_per_atom": -0.282, "structure_is_by_analogy": true}], "energy_above_that_mixture_meV_per_atom": 15}, "structure": {"cell": {"a": 10.968, "b": 4.654, "c": 7.791, "beta": 132.57}, "sites": [["Sr", "4i", 0.0512, 0, 0.31], ["Zn", "4i", 0.3266, 0, 0.259], ["Al", "4i", 0.339, 0, 0.9053]], "relaxed_in": "r²SCAN", "before_relaxation": {"source": "a calculated one, made by putting other elements into a structure from the Materials Project or the Crystallography Open Database and relaxing it with the learned potential PET-OMat", "space_group": "C2/m", "cell": {"a": 10.975, "b": 4.709, "c": 7.838, "beta": 133.06}, "sites": [["Sr", "4i", 0.0533, 0, 0.3107], ["Zn", "4i", 0.329, 0, 0.2616], ["Al", "4i", 0.3394, 0, 0.907]]}}, "notes_on_the_results": {"notes": ["The relaxed crystal is itself among the listed phases, one from Alexandria.", "No lower state came from starting with parallel spins."]}, "run_times": {"relaxation_and_ground_state": ["The learned potential PET-MAD, first guess at the structure, which DFT may not use (6 atoms): 12 s on 4 vCPUs (Intel Xeon).", "r²SCAN single point, 5 runs (6 atoms): from 7 s (240 k-points, light settings) to 21 s (240 k-points, spin-polarised, light settings) on 4 vCPUs (AMD EPYC), summing to 70 s.", "r²SCAN relaxation (6 atoms, 256 k-points, 7 steps): 13 s on 16 vCPUs (AMD EPYC).", "r²SCAN single point with band energies (6 atoms, 320 k-points, bands at 404 k-points): 26 s on 16 vCPUs (Intel Xeon).", "Together these used 16 vCPU-minutes."]}}